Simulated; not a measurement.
{"formula": "Co3Ni2Pt2", "space_group": "C2/m", "property": "plasma frequency and Fermi velocity", "method": {"name": "r²SCAN", "program": "The DFT code and BoltzTraP2 26.3.1", "known_error": "In our tests on 28 metals, its plasma frequencies missed the measured ones by 13% in the median and were mostly too high, most of all in the magnets Fe and FeSn, at 1.7 and 2.6 times the measured."}, "notes": ["BoltzTraP2 interpolated the bands from 14672 irreducible k-points. The sums over the Fermi surface are at 300 K, without spin–orbit coupling. The plasma frequency is Drude's, unscreened. All electrons are taken to have one mean free path λ, which isn't calculated. Correlations that make electrons heavier are left out.", "These are the figures of the magnetic order that is given, and can change much with that order.", "The remaining notes are on the crystal's structure and ground state.", "r²SCAN puts the magnetic metals Cr, Fe and Co too low in energy beside many of their compounds, so one that has been made can seem unstable, most of all where that element is among its competing phases.", "r²SCAN can give a metal moments that are too large, or that the real one lacks, and can choose the wrong order."], "structure": {"cell": {"a": 8.149, "b": 3.624, "c": 5.823, "beta": 97.54}, "sites": [["Co", "2a", 0, 0, 0], ["Co", "4i", 0.2846, 0, 0.8641], ["Ni", "4i", 0.1477, 0, 0.4254], ["Pt", "4i", 0.4287, 0, 0.2802]], "relaxed_in": "r²SCAN", "starting_structure": "a calculated one from the Alexandria database"}, "values": {"plasma_frequency_eV": 5.15, "rms_fermi_velocity_1e5_m_per_s": 3.81, "resistivity_times_mean_free_path_1e-16_ohm_m2": 9.47, "lowest_plasma_frequency_eV": 4.93, "highest_plasma_frequency_eV": 5.51, "resistivity_times_mean_free_path_along_best_axis_1e-16_ohm_m2": 8.47, "resistivity_times_mean_free_path_along_worst_axis_1e-16_ohm_m2": 10.3, "spin_polarisation_of_current_percent": 48}, "ground_state": {"method": "r²SCAN", "program": "dft", "energy_above_hull_meV_per_atom": 36, "magnetic_order": "ferromagnetic"}, "notes_on_the_results": {"notes": ["The plasma frequency is 5.51 eV at 3° from the normal to the bc plane, 4.99 along b and 4.93 at 3° from c, with a root mean square of 5.15.", "The resistivity times λ is 8.47 × 10⁻¹⁶ Ω m² at 11° from the normal to the bc plane, 9.87 at 11° from c and 10.3 along b, with a harmonic mean of 9.47.", "The mean plasma frequency is 4.43 eV for the majority spin and 2.63 eV for the minority spin, which add in squares. In these sums the two spins have 0.14 and 0.72 states per eV and atom, with root-mean-square velocities of 8.16 and 2.12 × 10⁵ m/s. With one relaxation time, the current's spin polarisation is 48%, in favour of the majority spin."]}, "run_times": {"this_property": ["r²SCAN single point with band energies, 50 runs (7 atoms, 980 k-points, spin-polarised): from 24 s (bands at 484 k-points) to 40 s (bands at 524 k-points) on 16 vCPUs (AMD EPYC), summing to 26 min.", "BoltzTraP2, band interpolation and Boltzmann transport, 3 runs (7 atoms, 14 bands): from 29 s (239 irreducible k-points) to 48 s (1,796 irreducible k-points) on 4 vCPUs (Intel Xeon), summing to 1.8 min.", "BoltzTraP2, band interpolation and Boltzmann transport, 2 runs (7 atoms, 14 bands): 2.1 min (5,330 irreducible k-points) and 13 min (14,672 irreducible k-points) on 32 vCPUs.", "Together these used 15 vCPU-hours."]}}